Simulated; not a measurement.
{"formula": "MgV2O4", "space_group": "P1", "property": "surface energy and band edges", "of": {"face": "(1 -1 0)", "terminations": ["V0.333333O0.666667 (out of VO2), with MgVO2 at 1.48 Å beneath it as cut", "V0.666667O1.33333 (out of VO2), with MgVO2 at 1.49 Å beneath it as cut"]}, "method": {"name": "r²SCAN+U (U = 1 eV on V) on a slab", "program": "dft"}, "notes": ["The cut isn't flat, but goes round some atoms.", "The cut breaks 14.0 V–O (1.98 to 2.11 Å) and 6.0 Mg–O (1.96 to 2.12 Å) bonds per nm², for the two new faces together.", "The slab's two sides differ, so its energy and stress are their means, and any pair of numbers is in the order of the terminations.", "With a U, the d or f electrons at a face may have several states, and no other was sought.", "The slab is bare and stoichiometric. A learned potential (PET-OMat) chose its cut.", "The remaining notes are on the crystal's structure and ground state.", "In our tests on oxides, the gap in r²SCAN with a U missed measured ones by 0.5 eV on average, and was about as often too wide as too narrow.", "r²SCAN+U can choose the wrong magnetic order, or give one to a crystal that really has none.", "With a U, an order of the d orbitals can distort a crystal far more than it really does."], "caution": "Some of these results are doubtful; see the notes after them.", "values": {"mean_surface_energy_J_per_m2": null, "ionisation_energy_eV": null, "electron_affinity_eV": null}, "structure": {"cell": {"a": 5.944, "b": 5.946, "c": 14.63, "alpha": 89.55, "beta": 89.56, "gamma": 60.28}, "sites": [["Mg", "1a", 0, 0, 0], ["Mg", "1a", 0.0012, 0.0063, 0.6271], ["Mg", "1a", 0.0022, 0.9996, 0.25], ["Mg", "1a", 0.3377, 0.3341, 0.3323], ["Mg", "1a", 0.6683, 0.6708, 0.6695], ["Mg", "1a", 0.6695, 0.6677, 0.9153], ["V", "1a", 0.1686, 0.1679, 0.7919], ["V", "1a", 0.1692, 0.6736, 0.7913], ["V", "1a", 0.3336, 0.3329, 0.9579], ["V", "1a", 0.3336, 0.3379, 0.5822], ["V", "1a", 0.3383, 0.8349, 0.4579], ["V", "1a", 0.4968, 0.0023, 0.1238], ["V", "1a", 0.4992, 0.5025, 0.1247], ["V", "1a", 0.6725, 0.6644, 0.2899], ["V", "1a", 0.6733, 0.1699, 0.7909], ["V", "1a", 0.8347, 0.8354, 0.4577], ["V", "1a", 0.8355, 0.3389, 0.4571], ["V", "1a", 0.9993, 0.5006, 0.1246], ["O", "1a", 0.0079, 0.0077, 0.8671], ["O", "1a", 0.0097, 0.996, 0.3847], ["O", "1a", 0.0331, 0.4877, 0.8714], ["O", "1a", 0.1538, 0.1692, 0.5364], ["O", "1a", 0.162, 0.69, 0.5376], ["O", "1a", 0.1744, 0.639, 0.0432], ["O", "1a", 0.1821, 0.1725, 0.0472], ["O", "1a", 0.3098, 0.8512, 0.7149], ["O", "1a", 0.3263, 0.3446, 0.1983], ["O", "1a", 0.3323, 0.3335, 0.7121], ["O", "1a", 0.3588, 0.8193, 0.2023], ["O", "1a", 0.4894, 0.4902, 0.8688], ["O", "1a", 0.4972, 0.0308, 0.8739], ["O", "1a", 0.5146, 0.972, 0.3763], ["O", "1a", 0.525, 0.5074, 0.3769], ["O", "1a", 0.6378, 0.1837, 0.0458], ["O", "1a", 0.6623, 0.6758, 0.5326], ["O", "1a", 0.6735, 0.6579, 0.0507], ["O", "1a", 0.685, 0.1591, 0.5352], ["O", "1a", 0.8108, 0.8316, 0.2052], ["O", "1a", 0.8252, 0.3613, 0.2073], ["O", "1a", 0.8418, 0.3139, 0.7131], ["O", "1a", 0.8479, 0.8474, 0.7165], ["O", "1a", 0.981, 0.5175, 0.3805]], "relaxed_in": "r²SCAN+U (U = 1 eV on V)", "starting_structure": "a calculated one from the Materials Project", "slab": {"atoms": 252, "thickness_A": 17.9, "surface_cell": {"a": 10.28, "b": 14.63, "gamma": 89.5}}}, "ground_state": {"method": "r²SCAN+U", "program": "dft", "energy_above_hull_meV_per_atom": 15, "magnetic_order": "ferrimagnetic", "kind_of_order_is_decided_in_this_method": false}, "notes_on_the_results": {"notes": ["Those differ slightly, which adds to the error of any difference between the runs, and can by itself fail a check.", "As cut, the slab has an electric field inside, from a polar cut or from charge that passes between its sides, and it wasn't relaxed. Another termination of this face needn't have one. Such a field tilts a slab's levels, and makes its energy depend on its thickness. So its figures are unreliable, and none is given as a value.", "The remaining notes are on the crystal's structure and ground state.", "The crystal's relaxation began in space group P3m1 with 42 atoms in the primitive cell, and didn't keep that symmetry.", "The crystal lies 15 meV per atom above another structure of this formula, one from the Materials Project in space group I4_1/a.", "The magnetic order is undecided, since the lowest states are too close to rank with confidence."], "on_the_method": {"known_error": "None applies, since it gives no value."}}, "run_times": {"this_property": ["The learned potential PET-OMat, first guess at the structure, which DFT may not use (42 atoms): 12 s on 4 vCPUs (AMD EPYC).", "The learned potential PET-OMat, screening and relaxations of candidate slabs, 8 runs: from 8 s (at most 96 atoms) to 20 min (at most 200 atoms, 14 faces) on 16 vCPUs, summing to 43 min.", "r²SCAN+U single point, with its SCF unconverged, 3 runs (210 atoms, 10 k-points, spin-polarised, cell with vacuum): 2.2 to 5.6 h each on 32 vCPUs (Intel Xeon), summing to 10 h.", "r²SCAN+U single point, out of memory, 2 runs (210 atoms, 10 k-points, spin-polarised, cell with vacuum): 33 to 48 s each on 32 vCPUs (Intel Xeon).", "r²SCAN+U single point (210 atoms, 10 k-points, spin-polarised, cell with vacuum): 4.4 h on 32 vCPUs (Intel Xeon).", "r²SCAN+U single point, 9 runs (spin-polarised): from 72 s (42 atoms, 120 k-points) to 13 min (168 atoms, 10 k-points, cell with vacuum) on 16 vCPUs, summing to 64 min.", "r²SCAN+U single point, 13 runs (spin-polarised): from 8.3 min (42 atoms, 660 k-points) to 3.4 h (252 atoms, 24 k-points, cell with vacuum) on 32 vCPUs, summing to 14 h.", "r²SCAN+U relaxation in a fixed cell, 7 runs (spin-polarised): from 4.2 min (42 atoms, 80 k-points, 6 steps) to 74 min (168 atoms, 4 k-points, cell with vacuum, 15 steps) on 16 vCPUs (Intel Xeon), summing to 3.8 h.", "r²SCAN+U relaxation in a fixed cell, 3 runs (spin-polarised, cell with vacuum): from 24 min (210 atoms, 8 k-points, 18 steps) to 29 min (168 atoms, 14 k-points, 10 steps) on 32 vCPUs (AMD EPYC), summing to 80 min.", "r²SCAN+U single point with band energies (210 atoms, 10 k-points, bands at 22 k-points, spin-polarised, cell with vacuum): 13 min on 32 vCPUs (AMD EPYC).", "r²SCAN+U single point with band energies, 2 runs (42 atoms, bands at 1 k-point, spin-polarised): 71 s (24 k-points) and 1.8 min (50 k-points) on 16 vCPUs (Intel Xeon).", "HSE06 single point with band energies (42 atoms, 24 k-points, bands at 1 k-point, spin-polarised): 9.1 min on 32 vCPUs (Intel Xeon).", "Together these used 1078 vCPU-hours.", "These runs were for 6 cuts of its faces together."]}}